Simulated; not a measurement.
{"formula": "Ti5WIn2", "space_group": "I4/mmm", "property": "orbital make-up of the electronic states", "method": {"name": "r²SCAN, with Löwdin's projections of the states", "program": "our DFT code", "known_error": "In our tests on 61 crystals, our DFT code and VASP agreed within 0.05 eV on a centre and 1 point on a share nine times in ten, but another choice of orbitals often changes a share by 10 to 60% of itself, and typically moves a centre by 0.1 eV, or by 0.3 for an early metal's d and 0.7 for a metal's p."}, "notes": ["Our DFT code projects the states on free atoms' orbitals, made orthogonal by Löwdin's method, and our own script averages over energy, so counts and shares are approximate.", "A shell's centre is the mean energy of the middle 80% of its filled states, over all its element's atoms, and its marks are the means around their 10% and 90% points. Its count includes its share of the bonds, so a formally empty shell has one too.", "Energies are from the Fermi level, and states are counted down to −17 eV. A shell may have gaps between its marks, so its centre is a mean and needn't be a level. Weight in a distant band can pull a mark far out, and the centre too.", "Densities of states are of both spins, and are converged to about 5%, except beside narrow peaks and in dips. Those at the Fermi level are averaged over about 0.1 eV, so beside a steep edge they take in its tail.", "The rest of the states lies in shells that aren't named, such as most elements' outer s, or in no orbital, as between the atoms. Most metals' empty p shells aren't projected on, so their neighbours' counts and shares take in part of that weight.", "These states are calculated without spin–orbit coupling, which would split In 5p and W 5d.", "The remaining notes are on the crystal's structure and ground state.", "r²SCAN can give a metal moments that are too large, or that the real one lacks, and can choose the wrong order."], "structure": {"cell": {"a": 4.693, "c": 12.91}, "sites": [["Ti", "2a", 0, 0, 0], ["Ti", "8g", 0, 0.5, 0.1132], ["W", "2b", 0, 0, 0.5], ["In", "4e", 0, 0, 0.2504]], "relaxed_in": "r²SCAN", "starting_structure": "a calculated one from the Alexandria database"}, "values": {"filled_shells": {"Ti 3d": {"electrons_per_atom": 2.9, "centre_eV": -1.34, "lower_mark_eV": -3.2, "upper_mark_eV": -0.3}, "W 5d": {"electrons_per_atom": 5.2, "centre_eV": -1.68, "lower_mark_eV": -2.9, "upper_mark_eV": -0.7}, "In 5s": {"electrons_per_atom": 1.2, "centre_eV": -6.11, "lower_mark_eV": -8.3, "upper_mark_eV": -3.0}, "In 5p": {"electrons_per_atom": 2.6, "centre_eV": -2.67, "lower_mark_eV": -6.1, "upper_mark_eV": -0.6}}, "states_at_the_fermi_level_per_eV_per_atom": 0.56, "mean_states_per_eV_per_atom_in_ranges_from_the_fermi_level": {"−1.5 to 0 eV": 1.17, "−0.3 to 0 eV": 0.73, "0 to 0.3 eV": 0.71, "0 to 1.5 eV": 0.97}, "shares_at_the_fermi_level_percent": {"Ti 3d": 79, "In 5p": 9, "W 5d": 4, "the rest": 7}, "states_at_the_fermi_level_per_eV_per_atom_of_its_element": {"Ti 3d": 0.7, "W 5d": 0.2, "In 5s": 0.008, "In 5p": 0.21}}, "ground_state": {"method": "r²SCAN", "program": "our DFT code", "energy_above_hull_meV_per_atom": 14, "magnetic_order": "antiferromagnetic"}, "notes_on_the_results": {"notes": ["Within 1.5 eV of the Fermi level the density of states, per eV and atom and averaged over about 0.1 eV, is highest (1.81) at −1.20 eV. It stays above half of that from −1.43 to −0.33 eV. Within 1.5 eV of the Fermi level it is lowest (0.56) at the Fermi level."]}, "run_times": {"this_property": ["Our DFT code, r²SCAN single point with density of states (16 atoms, 6×6×6 k-mesh, 1,210-point k-mesh for the density of states, spin-polarised): 86 s on 16 vCPUs (AMD EPYC)."]}}